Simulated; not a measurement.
{"formula": "SrCa3IrO6", "space_group": "C2", "property": "lattice thermal conductivity", "of": {"temperature_K": 300}, "method": {"name": "the phonons' Boltzmann equation with three-phonon, four-phonon and isotope scattering but none by spins, and wave-like tunnelling between branches, on forces from r²SCAN", "program": "The DFT code, phono3py 4.13 and FourPhonon 1.3, with our own scripts for the force constants", "known_error": "Our test against measurement left out runs that failed such a check."}, "notes": ["Sr and Ca are ordered here on sites with like surroundings, over which a real sample may mix them at random. The conductivity is the ordered model's. Scattering by disorder is left out, so the disordered alloy's may be several times lower, above all where it mixes unlike masses.", "The forces are those of the antiferromagnetic state that was calculated, at 0 K. Heat that the spins carry is left out, and so is their scattering of phonons. That scattering would lower the lattice's part, above all where the spins are disordered. In our test at 300 K, MnF₂, MnO and MnTe, and NiO and Fe₂O₃ with a U, came out at 0.7 to 1.4 times their measured conductivities, but Cr₂O₃ at 3.4 times.", "An element's sites are numbered in the order in which the structure lists them.", "Wavevectors q are in the reciprocal axes of the conventional cell.", "The values leave out spin–orbit coupling.", "The remaining notes are on the crystal's structure and ground state.", "The magnetic orders were compared without spin–orbit coupling, which is strong on Ir, and can change which is lowest.", "r²SCAN can choose the wrong magnetic order, or give one to a crystal that really has none."], "caution": "Some of these results are doubtful; see the notes after them.", "values": {"conductivity_W_per_m_K": null}, "structure": {"cell": {"a": 9.153, "b": 9.657, "c": 6.613, "beta": 90.58}, "sites": [["Sr", "4c", 0.1855, 0, 0.1335], ["Ca", "2a", 0, 0.3285, 0], ["Ca", "2a", 0, 0.6819, 0], ["Ca", "2b", 0, 0.1802, 0.5], ["Ca", "2b", 0, 0.5343, 0.5], ["Ca", "4c", 0.1826, 0.8577, 0.6359], ["Ir", "4c", 0.2469, 0.6812, 0.2536], ["O", "4c", 0.0639, 0.79, 0.3059], ["O", "4c", 0.0719, 0.0693, 0.7936], ["O", "4c", 0.1236, 0.5092, 0.1778], ["O", "4c", 0.1289, 0.3501, 0.6674], ["O", "4c", 0.2429, 0.751, 0.9609], ["O", "4c", 0.2484, 0.1201, 0.4559]], "relaxed_in": "r²SCAN", "starting_structure": "a calculated one from the Materials Project"}, "ground_state": {"method": "r²SCAN", "program": "dft", "energy_above_hull_meV_per_atom": 31, "magnetic_order": "antiferromagnetic", "kind_of_order_is_decided_in_this_method": false}, "notes_on_the_results": {"notes": ["The conductivity isn't settled, since the fitted force constants miss the cubic forces by 30.1%, where the limit is 25%. That is a failure of the fit, which in a magnet or a metal can come of the electrons changing their state as the atoms move.", "The solution itself came to 3.51 W/(m K), as a mean over directions. That and the figures below may be far off, and count as no values. The force constants were fitted to the forces in 68 randomly displaced supercells, without the long-range forces of Born charges, for which the crystal's gap in r²SCAN is too narrow.", "By direction, the solution came to 3.92 W/(m K) along a, 3.06 along b and 3.55 along c, and its principal values are 2.98, 3.06 and 4.50. The lowest lies 38° from c.", "The heat capacity is 2.58 MJ/(m³ K). In displacements as large as classical thermal motion's, the cubic forces are 16% of the harmonic ones. The strongest bonds set that figure, which says little of a loosely held atom. Over all the modes, most of which carry little heat, the phonons' widths are on average 2.2% of their frequencies. Four-phonon collisions make 7% of the scattering of those that carry the heat.", "Half of the heat is carried by phonons below 62 cm⁻¹, and nine tenths below 126, in a spectrum that reaches 634. Half is carried by free paths of over 27 nm, in modes that hold 0.64% of the heat capacity. Half is carried by phonons that are faster than 3.2 km/s, and half by those that live longer than 6.9 ps. These medians follow whichever modes still carry the heat, so more scattering can raise them.", "By frequency, 35% of the heat is carried below 50 cm⁻¹, and from there, in steps of 25 cm⁻¹, the shares are 28, 17, 9, 2, 1, 1, 1 and 1%, with 4% above 250. By branch, counted from the lowest at each wavevector, the first 6 carry 21, 25, 31, 6, 4 and 2%, and the other 60 together 10%.", "These are the 8 modes with the largest shares of the heat on this mesh of 250 wavevectors, each with its number of equivalent wavevectors, its frequency, speed and lifetime, and their joint share: branch 3 at q = (1/5, 0, 0), ×2, 45 cm⁻¹, 6.2 km/s, 21 ps, 4.7%; branch 3 at q = (0, 1/5, 0), ×2, 36 cm⁻¹, 5.1 km/s, 30 ps, 4.2%; branch 3 at q = (1/5, 1/5, 0), ×4, 59 cm⁻¹, 5.6 km/s, 10 ps, 3.4%; branch 3 at q = (0, 1/5, 1/5), ×4, 68 cm⁻¹, 5.3 km/s, 8.1 ps, 3.0%; branch 3 at q = (0, 0, 1/5), ×2, 61 cm⁻¹, 5.7 km/s, 9.9 ps, 2.8%; branch 2 at q = (1/5, 1/5, 0), ×4, 33 cm⁻¹, 3.3 km/s, 26 ps, 2.8%; branch 3 at q = (1/5, 1/5, 1/5), ×4, 86 cm⁻¹, 5.5 km/s, 5.9 ps, 1.9%; branch 2 at q = (0, 1/5, 1/5), ×4, 42 cm⁻¹, 3.4 km/s, 12 ps, 1.9%. The modes nearest Γ also stand for the longer waves that the mesh misses, so their shares, and those of the lowest frequencies, depend on the mesh.", "It would be 6% higher without four-phonon scattering, the same with one isotope of each element, and the same by relaxation times. Tunnelling between modes gives 13% of it, or 0.45 W/(m K), which is left out of the shares of the heat above. Our own correction for the longest sound waves, which phono3py's mesh samples poorly, gives 15% of the conductivity. In grains of 100 nm, whose walls scatter every phonon, it is 2.69 W/(m K), or 77% as much. That includes 0.45 W/(m K) of tunnelling, which was calculated again with the walls' scattering added to the modes' widths. Of the heat in those grains, tunnelling aside, half is carried below 70 cm⁻¹ and nine tenths below 160, and the lowest three branches carry 71%. With tunnelling, the conductivity within such a grain is 2.98 W/(m K) along a, 2.28 along b and 2.80 along c. Tunnelling isn't calculated again for the mean values without four-phonon scattering and with one isotope of each element, but is held at 0.45 W/(m K).", "By the fitted force constants, the lowest optical mode at Γ is 108 cm⁻¹, with 46% of its kinetic energy on Ca (16% on Ca2 and 12% on Ca3), 25% on O, 16% on Sr and 12% on Ir; and the lowest mode of the waves that double the cell, at q = (1/2, 1/2, 0), is 60 cm⁻¹, with 32% of its kinetic energy on Ir, 23% on O, 23% on Sr and 22% on Ca. A mode can be low because its atoms are heavy, so these shares needn't show which atom is held most loosely.", "A separate calculation of its harmonic spectrum, by frozen waves, found no imaginary mode at its own wavevectors.", "The remaining notes are on the crystal's structure and ground state.", "The ground state's band edges weren't searched for again with spin–orbit coupling, so its gap with that may be too wide.", "Without a U, the gap in r²SCAN of a compound with moments on an open d shell can be several times too narrow."]}, "run_times": {"this_property": ["Drawing of randomly displaced supercells: 6 s on 4 vCPUs (AMD EPYC).", "r²SCAN single point, 71 runs (spin-polarised): from 3.3 min (132 atoms, 18 k-points) to 42 min (176 atoms, 18 k-points) on 16 vCPUs, summing to 18 h.", "r²SCAN single point, 3 runs (spin-polarised): from 15 min to 26 min (both of those: 220 atoms, 12 k-points) on 32 vCPUs (Intel Xeon), summing to 58 min.", "phono3py and FourPhonon, phonon Boltzmann transport with three-phonon scattering and randomly sampled four-phonon processes, after a fit of force constants to given forces (22 atoms, 250 three-phonon q-points): 14 min on 16 vCPUs (AMD EPYC).", "Together these used 328 vCPU-hours."]}}